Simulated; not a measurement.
{"formula": "RaSrCu3AmO7", "space_group": "Pmm2", "property": "magnetic ground state among collinear orders", "method": {"name": "r²SCAN", "program": "dft", "known_error": "On compounds of Ce, Yb and the actinides in our tests, it told rightly whether a magnet has a net moment or is an antiferromagnet in 29 of 41, and gave moments to 30 of 43 that have no magnetic order."}, "notes": ["The moments are spins alone, and a site's is that within a sphere whose radius is about 0.4 of its atom's shortest bond.", "A label such as Cu2 counts that element's sites, in the structure's order.", "The values with spin–orbit coupling rest on a further run, with no atom moved and the spins started along c. All the others leave it out.", "Nearly all the compounds of Am and Ra from which the hull is built are copies of like elements' compounds, so a missing competing phase is likelier than usual.", "r²SCAN binds monovalent Cu in oxides too weakly against divalent Cu and the metal, by about 0.1 eV for each Cu atom in our test against measurement. So it makes Cu₂O unstable against CuO and Cu, though the real one is stable.", "A partly filled 5f shell has several states in r²SCAN, and a calculation can end in one that is up to 0.1 eV per atom above the lowest, with another gap and another ranking of the magnetic orders. In our tests against measurement, r²SCAN bound trivalent americium too weakly, by about 0.8 eV for each Am atom, and tetravalent by 0.4. So it can make americium divalent where it really isn't.", "The moments on americium are the spins alone, without the orbital moment. In trivalent americium, the usual kind, the orbital moment cancels the spin, so americium may really have no moment.", "The fillings of the 5f orbitals in these states weren't compared, so some of the difference between them may not be a coupling of the spins.", "r²SCAN puts the filled 5f levels of americium too high and the empty ones too low, which can close a gap.", "Without a U, r²SCAN can turn an insulating oxide or halide with moments into a metal.", "r²SCAN can give a metal moments that are too large, or that the real one lacks, and can choose the wrong order."], "caution": "Some of these results are doubtful; see the notes after them.", "values": {"magnetic_order": "antiferromagnetic", "kind_of_order_is_decided_in_this_method": true, "net_moment_μB_per_formula_unit": 0.0, "site_moments_μB": {"Cu2": [0.48, -0.48], "Cu3": [0.46, -0.46], "Am": [5.15, -5.15]}, "with_spin_orbit": {"sizes_of_spin_moments_μB": {"Cu": {"from": 0.02, "to": 0.47}, "Am": 4.92}, "net_spin_moment_μB_per_formula_unit": 0.0}, "without_it_on_the_same_k_points": {"sizes_of_spin_moments_μB": {"Cu": {"from": 0.05, "to": 0.49}, "Am": 5.16}, "net_spin_moment_μB_per_formula_unit": 0.12}, "list_of_orders": [{"order": "the ground state's order (spins opposed in half of the Am–Cu3 pairs at 3.20 Å, half of the Am–Cu2 pairs at 3.22 Å, all of the Cu2–Cu2 pairs at 3.79 Å, all of the Cu3–Cu3 pairs at 3.79 Å, all of the Am–Am pairs at 3.79 Å, all of the Cu2–Cu2 pairs at 3.92 Å, all of the Am–Am pairs at 3.92 Å and all of the Cu2–Cu3 pairs at 8.33 Å)", "energy_meV_per_magnetic_atom": -24}, {"order": "spins opposed in half of the Am–Cu3 pairs at 3.20 Å, half of the Am–Cu2 pairs at 3.22 Å, all of the Cu2–Cu2 pairs at 3.79 Å, all of the Cu3–Cu3 pairs at 3.79 Å, all of the Am–Am pairs at 3.79 Å, all of the Cu2–Cu2 pairs at 3.92 Å, all of the Am–Am pairs at 3.92 Å and none of the Cu2–Cu3 pairs at 8.33 Å", "energy_meV_per_magnetic_atom": -23}, {"order": "parallel spins (0.2 μB on only half of the Cu)", "energy_meV_per_magnetic_atom": 0}]}, "structure": {"cell": {"a": 3.802, "b": 3.913, "c": 11.693}, "sites": [["Ra", "1a", 0, 0, 0], ["Sr", "1a", 0, 0, 0.3547], ["Cu", "1d", 0.5, 0.5, 0.1857], ["Cu", "1d", 0.5, 0.5, 0.5221], ["Cu", "1d", 0.5, 0.5, 0.8137], ["Am", "1a", 0, 0, 0.6688], ["O", "1b", 0, 0.5, 0.5459], ["O", "1b", 0, 0.5, 0.7923], ["O", "1c", 0.5, 0, 0.1934], ["O", "1c", 0.5, 0, 0.5448], ["O", "1c", 0.5, 0, 0.7923], ["O", "1d", 0.5, 0.5, 0.0269], ["O", "1d", 0.5, 0.5, 0.3434]], "relaxed_in": "r²SCAN", "starting_structure": "a guess, made by putting other elements into another crystal's structure, with its cell estimated from like compounds, by learned potentials and a fit to DFT's volumes"}, "ground_state": {"method": "r²SCAN", "program": "dft", "energy_above_hull_meV_per_atom": 65}, "notes_on_the_results": {"notes": ["By their coarse meshes of k-points, the list's energies can be several meV off.", "One compound that might be among its lowest competing phases, Ra₈Sr₂Cu₁₅Am₅O₃₅ (structure by analogy, space group Pmm2, with 65 atoms in its primitive cell), went uncalculated, so the energy above the hull may be too low.", "Spins are opposed in all of the Am–Am pairs at 3.80 Å and in all at 3.91 Å. The spins form alternating (111) layers, 2.7 Å apart. The pairs that O bridges at over 140° are Cu–O–Cu at 3.80 Å (163 to 165°) and 3.91 Å (165°), all opposed.", "This is the lowest state found from 14 collinear starts. The list's distances and energies, per Am, are from rougher runs with fewer k-points, on the structure relaxed from parallel spins. With the two compared states relaxed and with the full k-points, this state lies 38 meV per Am below parallel spins. The list leaves out further states, from +0.6 up."]}}